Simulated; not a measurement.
{"formula": "ZrP2O7", "space_group": "Pa-3", "property": "Seebeck coefficient against doping and temperature", "of": {"carriers": "electrons"}, "method": {"name": "Boltzmann equation at a constant relaxation time, on HSE06's bands with spin–orbit coupling, as our own script fitted them to its levels and r²SCAN's", "program": "The DFT code and BoltzTraP2 26.3.1", "known_error": "In our only tests with gaps over 1 eV in r²SCAN, on three oxides and TiCoSb, whose gaps reach 2.2 eV, it fell short of all 14 measured coefficients, typically by a third. Our checks add no k-points between the lines that a note describes, so a value can occasionally be off by several times what they show, above all where many bands cross near an edge, as in a supercell."}, "notes": ["Each mass is that of one parabolic band with as many electrons and the same conductivity or Seebeck coefficient.", "While one sign of carrier conducts, the coefficient depends on how the relaxation time changes with energy, and not on its length. The second set of values has scattering in proportion to the density of states, which in doped crystals missed measurements by more, nearly always falling short, and sometimes had the wrong sign.", "The highest power factor is sought among the dopings of 10¹⁷ to 10²¹ per cm³ that give the coefficient the carriers' own sign, and leave the Fermi level within 0.5 eV of the gap.", "Doping only moves the Fermi level in the static crystal's bands, which is crude at 10²¹ per cm³. Phonon drag and polarons are left out, and whether the crystal can be so doped or so heated isn't calculated.", "The remaining notes are on the crystal's structure and ground state.", "A real form can lie above another if it is made at high pressure or temperature. DFT can also misrank two forms, as r²SCAN puts rutile above anatase, and hcp Co above bcc.", "The gap in r²SCAN is typically 20 to 30% too narrow, by our tests."], "structure": {"cell": {"a": 8.469}, "sites": [["Zr", "4a", 0, 0, 0], ["P", "8c", 0.3928, 0.3928, 0.3928], ["O", "4b", 0.5, 0.5, 0.5], ["O", "24d", 0.0572, 0.7241, 0.4217]], "relaxed_in": "r²SCAN", "starting_structure": "a calculated one from the Materials Project"}, "values": {"net_doping_per_cm3": [1e+18, 1e+19, 1e+20, 1e+21], "seebeck_coefficient_microvolt_per_K": {"300 K": [-600, -402, -213, -68], "600 K": [-690, -491, -296, -115], "900 K": [-737, -539, -342, -150]}, "seebeck_coefficient_with_scattering_by_density_of_states_microvolt_per_K": {"300 K": [-531, -335, -156, -21], "600 K": [-626, -428, -234, -57], "900 K": [-681, -482, -285, -95]}, "conductivity_over_relaxation_time_1e18_per_ohm_m_s": {"300 K": [0.023, 0.23, 2.2, 18], "600 K": [0.018, 0.18, 1.7, 14], "900 K": [0.012, 0.12, 1.2, 9.8]}, "fermi_level_above_the_conduction_band_bottom_eV": {"300 K": [-0.11, -0.05, 0.02, 0.14], "600 K": [-0.29, -0.17, -0.05, 0.11], "900 K": [-0.5, -0.32, -0.14, 0.06]}, "conductivity_mass_in_electron_masses": {"300 K": [1.2, 1.2, 1.3, 1.6], "600 K": [1.6, 1.6, 1.6, 2.1], "900 K": [2.3, 2.3, 2.4, 2.9]}, "seebeck_mass_in_electron_masses": {"300 K": [2.3, 2.3, 2.3, 2.3], "600 K": [2.3, 2.3, 2.3, 2.1], "900 K": [2.2, 2.2, 2.2, 2.0]}, "highest_power_factor_over_relaxation_time_1e10_W_per_m_K2_s": {"300 K": 11, "600 K": 21, "900 K": 24}, "doping_at_that_power_factor_per_cm3": {"300 K": 3e+20, "600 K": 4e+20, "900 K": 6e+20}, "seebeck_coefficient_at_that_power_factor_microvolt_per_K": {"300 K": -144, "600 K": -175, "900 K": -191}, "gap_of_these_bands_eV": 6.49}, "ground_state": {"method": "r²SCAN", "program": "dft", "energy_above_hull_meV_per_atom": 18, "magnetic_order": "none"}, "notes_on_the_results": {"notes": ["The bands are r²SCAN's, corrected by a fit to HSE06's own levels at 24 k-points. Near the edges the fit misses a point that is left out of it by about 1 meV, on average.", "The bands have a gap of 6.49 eV, against a gap of 5.30 eV in r²SCAN with spin–orbit coupling.", "Within 0.3 eV of their bottom, the conduction bands have minima at Γ (one valley, shared by 3 bands) and at R (one valley, shared by 3 bands, 0.29 eV higher). Valleys with a barrier of under 15 meV between them count as one. Where two bands cross, the interpolation can make the crossing look like a valley.", "The sums count the calculated bands' states within 1.2 eV of the band edges, with BoltzTraP2's limit on the Fermi function's argument (fd._FD_XMAX) set to 60. For the second set, our script finds the mean squared velocity at each energy in bins of 0.005 meV, on up to eight randomly shifted k-meshes.", "BoltzTraP2 interpolated the bands from 126 k-points that symmetry leaves distinct, and misses further points near the edges by about 1 meV. The crystal's lattice planes lie up to 8.5 Å apart, so each k-point near a band edge was put on a line of 20 across the zone, at right angles to those planes. As a check, the sums were repeated with lines of half as many, with other random shifts. That changes the given tables of Seebeck coefficients and conductivities by 1% or less, with a coefficient's size taken as at least 86 μV/K and at most 500.", "The remaining notes are on the crystal's structure and ground state.", "The crystal lies 18 meV per atom above another structure of this formula, one built by analogy with a form of HfP₂O₇, in space group P2_1/c."]}, "run_times": {"this_property": ["r²SCAN+SOC single point with band energies, 3 runs (40 atoms, 3×3×3 k-mesh): from 15 s (bands at 4 k-points) to 67 s (bands at 42 k-points) on 16 vCPUs (AMD EPYC), summing to 1.9 min.", "Gaussian-process model of a hybrid's correction to the bands, 3 runs: 2 s each on 4 vCPUs (AMD EPYC), summing to 6 s.", "HSE06+SOC single point with band energies, 4 runs (40 atoms, 2×2×2 k-mesh, light settings): from 65 s (bands at 2 k-points) to 2.0 min (bands at 6 k-points) on 32 vCPUs (AMD EPYC), summing to 6.8 min.", "r²SCAN+SOC single point with band energies, 2 runs (40 atoms, 3×3×3 k-mesh): 3.8 min (bands at 55 k-points) and 3.8 min (bands at 56 k-points) on 16 vCPUs (Intel Xeon).", "BoltzTraP2, band interpolation and Boltzmann transport, 2 runs (40 atoms, 34 bands): 24 s (126 irreducible k-points) and 31 s (56 irreducible k-points) on 4 vCPUs (AMD EPYC).", "BoltzTraP2, band interpolation and search for valleys (40 atoms, 34 bands, 21 irreducible k-points): 3 s on 4 vCPUs (AMD EPYC).", "Together these used 6.2 vCPU-hours."]}}